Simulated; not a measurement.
{"formula": "TlSn2Cl5", "space_group": "I4/mcm", "property": "Mössbauer parameters", "of": {"nucleus": "119Sn"}, "method": {"name": "r²SCAN+rVV10", "program": "dft", "known_error": "In our tests its isomer shifts missed 27 measured ones by 0.12 mm/s on average, and its splittings were typically a quarter off, and too large for tin(II)."}, "notes": ["The parameters are for atoms at rest. Velocities are for the γ ray of 23.87 keV. The splitting has the sign of eQVzz, for the excited level's tabulated quadrupole moment Q of −132 mb (Stone, IAEA, INDC(NDS)-0833, 2021).", "The isomer shift is against CaSnO₃ or SnO₂, from the density at the nucleus by a straight line that is fitted to the measured shifts of 27 sites. How well it ranks similar crystals hasn't been tested.", "Spin–orbit coupling is left out, which can move the gradients at and beside Tl and Sn. In our tests it moved some heavy elements' by next to nothing, and Bi's in Bi₂Se₃ by over half.", "The remaining notes are on the crystal's structure and ground state.", "Without spin–orbit coupling, the gap in r²SCAN+rVV10 of a halide of Tl or Pb is typically about 10% too narrow."], "values": {"sites": {"Sn": {"isomer_shift_mm_per_s": 4.03, "quadrupole_splitting_mm_per_s": -1.22, "Vzz_1e21_V_per_m2": 13.4, "asymmetry": 0.79, "Vzz_axis": "at right angles to c"}}}, "structure": {"cell": {"a": 7.959, "c": 13.709}, "sites": [["Tl", "4a", 0, 0, 0.25], ["Sn", "8h", 0.1744, 0.6744, 0], ["Cl", "4c", 0, 0, 0], ["Cl", "16l", 0.1652, 0.6652, 0.3635]], "relaxed_in": "r²SCAN+rVV10", "starting_structure": "a calculated one, made by putting other elements into a structure from the Materials Project or the Crystallography Open Database and relaxing it with the learned potential PET-OMat"}, "ground_state": {"method": "r²SCAN+rVV10", "program": "dft", "energy_above_hull_meV_per_atom": 0, "magnetic_order": "none"}, "notes_on_the_results": {"notes": ["By Löwdin's projections, Sn's valence shell holds 1.91 s and 1.37 p electrons, of which the p orbital along the axis of Vzz holds 0.40 electrons, and the two across it 0.49 each on average. These counts move charge from anions to cations, so they compare only between sites with like neighbours, and to about 0.03 electron. In our tests an imbalance of under 0.2 electron followed the gradient poorly. In a few test crystals an s electron was worth about +3.6 mm/s of shift, and a p electron −0.4."]}, "run_times": {"this_property": ["r²SCAN+rVV10 single point with electric field gradients (16 atoms, 5×5×5 k-mesh): 50 s on 4 vCPUs (Intel Xeon).", "r²SCAN+rVV10 single point (16 atoms, 5×5×5 k-mesh): 55 s on 4 vCPUs (Intel Xeon).", "Together these used 7.0 vCPU-minutes."]}}